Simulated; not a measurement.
{"formula": "Ag2Nb4O11", "space_group": "R-3c", "property": "relaxed structure and formation energy", "method": {"name": "r²SCAN", "program": "dft", "known_error": "On oxides and halides in our tests, it missed measured formation enthalpies by 0.07 eV per atom and volumes by 1% on average. Its competing phases and elements may have used any of our builds. Put on one zero, their energies agreed within 0.13 meV per atom in nine of ten, but about one magnetic run in fifty ended in another state."}, "notes": ["A learned potential took the relaxation's first steps, and DFT finished it. No distortion of lower symmetry was looked for, except any that an order of spins or orbitals brings, so the crystal may be unstable against one.", "The hull is built from a list of measured and predicted phases of these elements, in the same method. Most of those were relaxed by a learned potential and then loosely by DFT, which in a few left the potential's cell as it was.", "In our tests the cohesive energies of 22 transition metals missed by 0.4 eV per atom on average, and a compound carries its elements' errors in proportion.", "A label such as Nb1 counts that element's sites, in the structure's order.", "The formation energy is relative to fcc Ag, bcc Nb and O₂ molecules.", "r²SCAN puts Cu's and Ag's filled d levels too high, so such a compound's gap is typically 0.8 to 1.5 eV too narrow, and can close."], "caution": "Some of these results are doubtful; see the notes after them.", "structure": {"cell": {"a": 6.218, "c": 36.953}, "sites": [["Ag", "12c", 0, 0, 0.1702], ["Nb", "6b", 0, 0, 0], ["Nb", "18e", 0.3628, 0, 0.25], ["O", "12c", 0, 0, 0.0933], ["O", "18e", 0.7533, 0, 0.25], ["O", "36f", 0.0354, 0.2773, 0.531]], "relaxed_in": "r²SCAN", "before_relaxation": {"source": "a calculated one from the Materials Project", "space_group": "R-3c", "cell": {"a": 6.301, "c": 37.579}, "sites": [["Ag", "12c", 0, 0, 0.1715], ["Nb", "6b", 0, 0, 0], ["Nb", "18e", 0.3639, 0, 0.25], ["O", "12c", 0, 0, 0.0935], ["O", "18e", 0.7513, 0, 0.25], ["O", "36f", 0.0327, 0.276, 0.531]]}}, "values": {"formation_energy_eV_per_atom": -2.414, "energy_above_hull_meV_per_atom": 8, "cohesive_energy_eV_per_atom": 6.1, "band_gap_eV": 2.5, "gap_is_direct": false, "least_direct_gap_eV": 2.52, "density_g_per_cm3": 6.15, "volume_Å3_per_atom": 12.13, "magnetic_order": "none", "dimensions_of_bonding": 3, "is_polar": false, "nearest_neighbours_Å": {"Nb–O": 1.97, "Ag–O": 2.54}, "neighbours": {"Ag": "7 O (3 at 2.54, 3 at 2.69 and 1 at 2.84 Å) [3 more O at 3.32 Å]", "Nb1": "6 O at 1.99 Å [NbO₆ octahedron]", "Nb2": "7 O (6 at 1.97 to 2.02 and 1 at 2.43 Å) [NbO₇ pentagonal bipyramid]", "O1": "3 Nb at 2.02 Å and 1 Ag at 2.84 Å", "O2": "3 Nb (2 at 2.00 and 1 at 2.43 Å, the nearest two 157° apart)", "O3": "2 Nb at 1.97 and 1.99 Å (136° apart) and 2 Ag at 2.54 and 2.69 Å"}, "shortest_distances_of_other_pairs_Å": {"Nb–Nb": 3.44, "Ag–Nb": 3.59, "Ag–Ag": 3.6}, "lowest_mixture_of_other_formulas": [{"formula": "AgNbO3", "space_group": "C2/m", "share_of_atoms": 0.588, "formation_energy_eV_per_atom": -2.095, "structure_is_by_analogy": true}, {"formula": "Nb2O5", "space_group": "C2/c", "share_of_atoms": 0.412, "formation_energy_eV_per_atom": -2.889, "structure_is_from": "the Materials Project"}], "energy_above_that_mixture_meV_per_atom": 8}, "measured": ["Measured at an unlisted temperature, in space group Cc: a = 10.764 Å, b = 6.201 Å, c = 12.858 Å and β = 106.18° (Masó and West, Journal of Materials Chemistry, 2010; COD 7212164). The relaxed volume is 0.1% larger. The relaxed crystal is more symmetric than the measured one: its cell's shape differs by strains of up to 0.3%, and its atoms are displaced by up to 0.20 Å.", "Measured on Ag2Nb4O11 (R3c): band gap 3.1 eV.", "Measured on Ag2Nb4O11 (R3c): smallest direct gap 3.3 eV (powder, UV-visible diffuse reflectance).", "Measured on Nb4Ag2O11 (Cc): volume 12.12 Å³/atom (diffraction)."], "notes_on_the_results": {"notes": ["In a separate calculation of its elastic constants at 0 K, a strain lowered the structure's energy, so it came out mechanically unstable. These values are for it undistorted.", "Through its 7 O, Ag shares edges with 3 Ag and 6 Nb, and corners with 3 Nb. Through its 6 O, Nb1 shares edges with 6 Ag, and corners with 6 Nb (Nb–O–Nb 136°). Through its 7 O, Nb2 shares edges with 2 Ag and 4 Nb, and corners with 2 Ag and 4 Nb.", "The AgNbO₃ in the mixture lies 15 meV per atom below a measured form, which is in space group Pbcm (COD 1100916).", "Another structure of this formula, a measured one (COD 7212164) in space group Cc, lies 3 meV per atom below the crystal, which counts as a tie, and has nearly the same volume.", "The relaxed crystal is itself among the listed phases, one from the Materials Project, and the Materials Project or the COD lists a sample in its space group.", "No moments survive from a start with parallel spins.", "The band gap is indirect, from a point near k = (0.14, 0.14, 0) to a point near k = (0, 0.36, 0.2). At their nearest, the two edges' k-points lie 0.23 Å⁻¹ apart. The least direct gap lies at a point near k = (0.2, 0.2, 0). Here k is in the reciprocal axes of the conventional cell."]}, "run_times": {"relaxation_and_ground_state": ["The learned potential PET-MAD, first guess at the structure, which DFT may not use (34 atoms): 15 s on 4 vCPUs (AMD EPYC).", "r²SCAN single point (34 atoms, 32 k-points, spin-polarised): 36 s on 4 vCPUs (AMD EPYC).", "r²SCAN single point (34 atoms, 100 k-points): 8 s on 16 vCPUs (AMD EPYC).", "r²SCAN relaxation (34 atoms, 32 k-points, 5 steps): 14 s on 16 vCPUs (AMD EPYC).", "r²SCAN single point with band energies, 4 runs (34 atoms, 32 k-points): from 10 s (bands at 11 k-points) to 16 s (bands at 41 k-points) on 16 vCPUs (AMD EPYC), summing to 50 s.", "Together these used 23 vCPU-minutes."]}}